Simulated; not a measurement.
{"formula": "KCdAsO4", "space_group": "R-3", "property": "band gap under pressure", "method": {"name": "r²SCAN, from cells of slightly less and more volume with the shape and atoms relaxed, at 0 K", "program": "dft", "known_error": "In our tests of r²SCAN on nine mostly stiff crystals without moments, the gap's dE/d ln V was on average 1.0 eV from the measured one and its dE/dP 7 meV per GPa, though a soft crystal's error per GPa can be many times that."}, "notes": ["The remaining notes are on the crystal's structure and ground state.", "The gap in r²SCAN is typically 20 to 30% too narrow, by our tests."], "values": {"gap_slope_with_pressure_meV_per_GPa": 54.1, "gap_slope_with_log_volume_eV": -3.22, "least_direct_gap_slope_with_log_volume_eV": -3.97, "hydrostatic_bulk_modulus_GPa": 59.5}, "structure": {"cell": {"a": 5.332, "c": 29.068}, "sites": [["K", "6c", 0, 0, 0.2118], ["Cd", "6c", 0, 0, 0.3395], ["As", "6c", 0, 0, 0.065], ["O", "6c", 0, 0, 0.1223], ["O", "18f", 0.0201, 0.375, 0.6208]], "relaxed_in": "r²SCAN", "starting_structure": "a calculated one from the Open Quantum Materials Database"}, "ground_state": {"method": "r²SCAN", "program": "dft", "energy_above_hull_meV_per_atom": 0, "band_gap_eV": 3.04, "magnetic_order": "none"}, "notes_on_the_results": {"notes": ["With 2% less and more volume (steps of 0.02 in ln V), and the shape and atoms relaxed, the pressure changes by +1.26 and −1.12 GPa, which is a bulk modulus of 59.5 GPa. Each 1% of volume changes a by 0.34% and c by 0.33%.", "The r²SCAN gap changes by +65 meV when squeezed and by −63 meV when stretched, so dE/d ln V is −3.22 eV and dE/dP is 54.1 meV per GPa.", "The least direct gap changes by +79 meV when squeezed and by −79 meV when stretched, so its dE/d ln V is −3.97 eV and its dE/dP is 66.7 meV per GPa."]}, "run_times": {"this_property": ["r²SCAN relaxation in a fixed cell, 7 runs (14 atoms, 196 k-points): from 8 s (1 step) to 19 s (5 steps) on 16 vCPUs (Intel Xeon), summing to 93 s.", "r²SCAN single point with band energies, 3 runs (14 atoms, 49 k-points, bands at 28 k-points): 16 to 17 s each on 4 vCPUs (Intel Xeon), summing to 50 s.", "Together these used 28 vCPU-minutes."]}}